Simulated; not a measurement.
{"formula": "Ca4(CN2)N2", "space_group": "Pnma", "property": "effective masses", "method": {"name": "r²SCAN without spin–orbit coupling or phonons, as the bare bands' conductivity masses, averaged over each edge's carriers at 300 K", "program": "The DFT code and BoltzTraP2 26.3.1", "known_error": "We have no test on bands as narrow as its holes', whose masses depend strongly on the functional, and whose real carriers often hop as small polarons, while in our tests the electrons' masses of 12 semiconductors were 8% off HSE06's."}, "notes": ["A carrier's mass is the harmonic mean over directions.", "The distance to the next band is the least at one k-point, among the states within 0.1 eV of the edge.", "Values are capped at 50 mₑ. A heavier mass is only rough, and the interpolation's noise can make it far too light.", "Coordinates of k are in the reciprocal axes of the conventional cell.", "The remaining notes are on the crystal's structure and ground state.", "The gap in r²SCAN is typically 20 to 30% too narrow, by our tests."], "structure": {"cell": {"a": 11.414, "b": 3.555, "c": 13.841}, "sites": [["Ca", "4c", 0.1133, 0.25, 0.1718], ["Ca", "4c", 0.1403, 0.25, 0.7605], ["Ca", "4c", 0.3764, 0.25, 0.8845], ["Ca", "4c", 0.3797, 0.25, 0.46], ["C", "4c", 0.3603, 0.25, 0.0873], ["N", "4c", 0.2332, 0.25, 0.3154], ["N", "4c", 0.2672, 0.25, 0.0423], ["N", "4c", 0.4543, 0.25, 0.1318], ["N", "4c", 0.5003, 0.25, 0.6167]], "relaxed_in": "r²SCAN", "starting_structure": "a calculated one from the Materials Project"}, "values": {"electron_mass_mₑ": 0.6, "electron_masses_by_direction_mₑ": {"along b": 0.46, "along c": 0.65, "along a": 0.76}, "electron_density_of_states_mass_mₑ": 0.59, "effective_density_of_conduction_states_at_300_K_per_cm3": 1.1e+19, "conduction_bottom_at": "Γ", "distance_to_the_next_conduction_band_eV": 0.28, "hole_mass_mₑ": 4.3, "hole_masses_by_direction_mₑ": {"along b": 1.5, "along c": 39, "along a": "over 50"}, "hole_density_of_states_mass_mₑ": 7.9, "effective_density_of_valence_states_at_300_K_per_cm3": 5.5e+20, "valence_top_at": "zone-boundary point k = (0.5, 0, 0)", "distance_to_the_next_valence_band_eV": 0.0}, "ground_state": {"method": "r²SCAN", "program": "dft", "energy_above_hull_meV_per_atom": 0, "magnetic_order": "none"}, "notes_on_the_results": {"notes": ["Holes, whose edge lies at the zone-boundary point k = (0.5, 0, 0): 1.52 mₑ along b, 39.4 along c and 54 along a, with a harmonic mean of 4.28. Their density-of-states mass, with all bands and valleys, is 7.88 mₑ. Two bands meet at the edge."]}, "run_times": {"this_property": ["r²SCAN single point with band energies, 6 runs (36 atoms, 20 k-points): from 17 s (bands at 28 k-points) to 45 s (bands at 320 k-points) on 16 vCPUs (AMD EPYC), summing to 3.1 min.", "r²SCAN single point with band energies (36 atoms, 20 k-points, bands at 1 k-point): 20 s on 4 vCPUs (AMD EPYC).", "BoltzTraP2, band interpolation and Boltzmann transport (36 atoms, 16 bands, 262 irreducible k-points): 14 s on 4 vCPUs (AMD EPYC).", "Together these used 51 vCPU-minutes."]}}